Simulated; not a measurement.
{"formula": "CoNi7", "space_group": "P-6m2", "property": "surface energy and work function", "of": {"face": "(1 0 -1 0)", "terminations": ["2 Ni, with 2 Ni at 0.71 Å and 2 Ni at 2.13 Å beneath it as cut", "CoNi, with 2 Ni at 0.71 Å beneath it as cut"]}, "method": {"name": "r²SCAN on a slab", "program": "dft", "known_error": "In our r²SCAN tests on four faces of Fe and Ni, work functions were 0.25 to 1.0 eV too low, and Fe's mean surface energy matched measurement; other magnets' are untested."}, "notes": ["The slab was started in the crystal's magnetic order, and no other was tried at the face.", "The surface stress is rough: in our test on one face of a metal, it went from 0.8 to 1.9 N/m with the mesh and the thickness.", "The moments are sizes, for each element's outermost atoms, however deep those lie. Each is within a sphere whose radius is about 0.4 of its atom's shortest bond, so a change in that bond at the face changes the value by that alone.", "The cut breaks 40.3 Ni–Ni (2.46 to 2.47 Å) and 20.2 Co–Ni (2.46 to 2.47 Å) bonds per nm², for the two new faces together.", "The slab's two sides differ, so its energy and stress are their means, and any pair of numbers is in the order of the terminations.", "The slab is bare and stoichiometric. A learned potential (PET-OMat) chose its cut and starting positions, from which r²SCAN relaxed it, with its middle held. A reconstruction may have been missed, and no other thickness was tried.", "The remaining notes are on the crystal's structure and ground state.", "r²SCAN puts the magnetic metals Cr, Fe and Co too low in energy beside many of their compounds, so one that has been made can seem unstable, most of all where that element is among its competing phases.", "r²SCAN can give a metal moments that are too large, or that the real one lacks, and can choose the wrong order."], "caution": "The crystal's structure or ground state is in some doubt; see the notes after the results.", "values": {"mean_surface_energy_J_per_m2": 2.19, "work_function_eV": [4.77, 4.8], "mean_tensile_surface_stress_averaged_over_directions_N_per_m": 1.7, "outer_atoms_move_out_from_slab_middle_A": [{"Ni": -0.11}, {"Ni": -0.08, "Co": -0.1}], "moment_within_spheres_of_topmost_atoms_μB": [{"Ni": 0.92, "Co": 2.09}, {"Ni": 0.89, "Co": 2.15}], "their_moment_within_spheres_in_the_crystal_μB": [{"Ni": 0.78, "Co": 2.07}, {"Ni": 0.8, "Co": 2.07}]}, "structure": {"cell": {"a": 4.915, "c": 4.034}, "sites": [["Co", "1a", 0, 0, 0], ["Ni", "1d", "1/3", "2/3", 0.5], ["Ni", "3j", 0.4999, 0.5001, 0], ["Ni", "3k", 0.8335, 0.1665, 0.5]], "relaxed_in": "r²SCAN", "starting_structure": "a calculated one from the Alexandria database", "slab": {"atoms": 24, "thickness_A": 12.8, "surface_cell": {"a": 4.03, "b": 4.92, "gamma": 90.0}}}, "ground_state": {"method": "r²SCAN", "program": "dft", "energy_above_hull_meV_per_atom": 46, "magnetic_order": "ferromagnetic"}, "notes_on_the_results": {"notes": ["Another cut of this face gives 2.2 J/m², as the mean of its two sides.", "The remaining notes are on the crystal's structure and ground state.", "Another structure of this formula, one from Alexandria in space group Fm-3m, lies 35 meV per atom below the crystal."]}, "run_times": {"this_property": ["The learned potential PET-OMat, first guess at the structure, which DFT may not use (8 atoms): 9 s on 4 vCPUs (Intel Xeon).", "The learned potential PET-OMat, screening and relaxations of candidate slabs, 3 runs (at most 96 atoms): from 49 s (1 face) to 2.0 min (12 faces) on 16 vCPUs (AMD EPYC), summing to 4.5 min.", "r²SCAN relaxation in a fixed cell, 5 runs (spin-polarised, cell with vacuum): from 74 s (24 atoms, 64 k-points, 5 steps) to 6.3 min (32 atoms, 64 k-points, 5 steps) on 16 vCPUs (Intel Xeon), summing to 16 min.", "r²SCAN single point, 8 runs (spin-polarised): from 38 s (8 atoms, 2,057 k-points) to 8.2 min (32 atoms, 121 k-points, cell with vacuum) on 16 vCPUs (Intel Xeon), summing to 25 min.", "Together these used 12 vCPU-hours.", "These runs were for 5 cuts of its faces together."]}}